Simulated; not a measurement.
{"formula": "Y2MoO3(SeO3)3", "space_group": "P-1", "property": "point defect", "of": {"defect": "Nb on Mo's site"}, "method": {"name": "HSE06 supercell at one k-point, with the atoms held where r²SCAN left them after a search in PBEsol, and corrected for its size", "program": "VASP 6.6.1, with our DFT code for the band gap and the permittivities, and pydefect 0.10.1 for the correction"}, "notes": ["Charges from +1 to −1 were calculated, in a supercell of 108 atoms whose images lie 9.9 Å apart. There, at one mean-value k-point, away from Γ, VASP relaxed ten defect structures with PBEsol, and then, with r²SCAN, the best at each charge that the defect held. A relaxation stops, often at its first step in the second functional, once it is predicted to gain under 4 meV more in the first or 8 meV in the second, and that gain is counted. One that runs out of steps may have up to 50 meV left. The size correction (after Kumagai and Oba) uses a static permittivity of 9.2 to 13.0 by axis.", "VASP then ran HSE06 on four of the defect's structures and on the perfect cell, with the atoms held. Those are the states that were stable in r²SCAN or might become so, with any other spin that lay lowest in PBEsol but that neither of the two could hold, and the hybrid hasn't tested any other charge. The valence-band top is the perfect cell's highest level, moved by r²SCAN's step from its k-point to the true top, and the gap of 4.2 eV is HSE06's by our DFT code.", "Where Nb has a partly filled d or f shell, its levels are less sure, since its structures and spins come from semilocal functionals, and a hybrid too can misplace such a shell.", "This Nb has no valence electron left to give once the defect's charge is −1, so at +1 the further holes are on the host's atoms. Only the nearest neighbours are listed, so longer bonds may be left out.", "In such a compound of Mo, HSE06's gap may be too wide as well as too narrow, and the levels' depths err with it.", "The remaining notes are on the crystal's structure and ground state.", "In a wide-gap oxide of Ti, V, Nb, Ta, Mo or W, the gap in r²SCAN is typically 0 to 15% below the measured edge of absorption, by our tests."], "caution": "Some of these results are doubtful; see the notes after them.", "structure": {"cell": {"a": 6.513, "b": 7.086, "c": 10.783, "alpha": 84.84, "beta": 73.19, "gamma": 86.46}, "sites": [["Y", "2i", 0.2027, 0.1825, 0.1686], ["Y", "2i", 0.2676, 0.3608, 0.4909], ["Mo", "2i", 0.2782, 0.1077, 0.7946], ["Se", "2i", 0.2026, 0.6604, 0.2167], ["Se", "2i", 0.2123, 0.8599, 0.5064], ["Se", "2i", 0.3424, 0.6368, 0.8578], ["O", "2i", 0.0402, 0.1916, 0.393], ["O", "2i", 0.0593, 0.8723, 0.1959], ["O", "2i", 0.0816, 0.6001, 0.3816], ["O", "2i", 0.1, 0.4996, 0.149], ["O", "2i", 0.1775, 0.8287, 0.8208], ["O", "2i", 0.2133, 0.1665, 0.9549], ["O", "2i", 0.2817, 0.0381, 0.5831], ["O", "2i", 0.3062, 0.3255, 0.7011], ["O", "2i", 0.3585, 0.662, 0.5403], ["O", "2i", 0.4269, 0.3453, 0.2706], ["O", "2i", 0.4499, 0.7282, 0.9617], ["O", "2i", 0.4533, 0.9752, 0.2323]], "relaxed_in": "r²SCAN", "starting_structure": "a measured one from the Crystallography Open Database"}, "values": {"host_band_gap_eV": 4.18, "stable_charges": [1, -1], "transition_levels": [{"charges": "+1/-1", "above_valence_band_eV": 1.34, "below_conduction_band_eV": 2.84}]}, "ground_state": {"method": "r²SCAN", "program": "our DFT code", "energy_above_hull_meV_per_atom": 0, "magnetic_order": "none"}, "notes_on_the_results": {"notes": ["As the Fermi level rises through the gap, the defect's charge goes from +1 to −1. (+1/−1) lies 1.34 eV above the valence-band top and 2.84 eV below the conduction-band bottom. It takes more than one electron at once (negative U), and there the charge 0 lies 0.46 eV higher.", "Counting from the valence-band top, the study from r²SCAN's energies, in the same gap, has (+1/−1) at 1.21 eV.", "At a charge of −1, it has 4 O at 1.83 to 2.19 Å, where Mo had 4 O at 1.74 to 2.09 Å. At a charge of +1, it has 4 O at 1.80 to 2.18 Å, where Mo had 5 O at 1.74 to 2.17 Å (of which 1 O is now 2.30 Å away), and lies 0.3 Å off the site, and one O atom has moved 1.1 Å off its site.", "At a charge of +1, HSE06 leaves a force of 1.3 eV/Å, net of any in the perfect cell, on an atom, so that state might gain up to some tenths of an eV by relaxing."], "on_the_method": {"known_error": "Only two deep acceptors' levels were checked, which were 0.06 and 0.13 eV deeper than measured."}}, "run_times": {"this_property": ["Our DFT code, r²SCAN single point (36 atoms, 24 k-points): 10 s on 16 vCPUs (AMD EPYC).", "Our DFT code, HSE06 single point with band energies (36 atoms, 12 k-points, bands at 3 k-points): 4.8 min on 16 vCPUs (AMD EPYC).", "Our DFT code, r²SCAN single point with band energies (36 atoms, 48 k-points, bands at 4 k-points): 17 s on 16 vCPUs (AMD EPYC).", "Our DFT code, r²SCAN DFPT Γ-point phonons, permittivity and Born charges with their ground state (36 atoms, 24 k-points, further k-points of its own for the field's response): 2.1 min on 16 vCPUs (AMD EPYC).", "pydefect, finite-size charge corrections, 21 runs: 2 to 7 s each on 4 vCPUs (AMD EPYC), summing to 69 s.", "Its runs, timed or not, include those on the perfect crystal, and the semilocal search for the defect's structures."]}}